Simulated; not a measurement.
{"formula": "Ba2InAlSe5", "space_group": "Cmc2_1", "property": "surface energy and band edges", "of": {"face": "(0 0 1)", "terminations": ["Ba, with Se at 0.25 Å and Se at 1.78 Å beneath it as cut", "Se, with Ba at 0.26 Å and Se at 1.27 Å beneath it as cut"]}, "method": {"name": "r²SCAN+rVV10 on a slab", "program": "dft"}, "notes": ["The cut breaks 17.6 Ba–Se (3.25 to 3.65 Å) bonds per nm², for the two new faces together.", "The slab's two sides differ, so its energy and stress are their means, and any pair of numbers is in the order of the terminations.", "The slab is bare and stoichiometric. A learned potential (PET-OMat) chose its cut.", "The remaining notes are on the crystal's structure and ground state.", "The gap in r²SCAN+rVV10 is typically 20 to 30% too narrow, by our tests."], "caution": "Some of these results are doubtful; see the notes after them.", "values": {"mean_surface_energy_J_per_m2": null, "ionisation_energy_eV": null, "electron_affinity_eV": null}, "structure": {"cell": {"a": 4.104, "b": 19.364, "c": 12.904}, "sites": [["Ba", "4a", 0, 0.1153, 0], ["Ba", "4a", 0, 0.1228, 0.3786], ["In", "4a", 0, 0.2214, 0.659], ["Al", "4a", 0, 0.436, 0.2401], ["Se", "4a", 0, 0.0472, 0.638], ["Se", "4a", 0, 0.2855, 0.0193], ["Se", "4a", 0, 0.3163, 0.2999], ["Se", "4a", 0, 0.3543, 0.6879], ["Se", "4a", 0, 0.4957, 0.3986]], "relaxed_in": "r²SCAN+rVV10", "starting_structure": "a calculated one from the Alexandria database", "slab": {"atoms": 36, "thickness_A": 25.8, "surface_cell": {"a": 4.1, "b": 9.9, "gamma": 78.0}}}, "ground_state": {"method": "r²SCAN+rVV10", "program": "dft", "energy_above_hull_meV_per_atom": 35, "magnetic_order": "none"}, "notes_on_the_results": {"notes": ["As cut, the slab has an electric field inside, from a polar cut or from charge that passes between its sides, and it wasn't relaxed. Another termination of this face needn't have one. Such a field tilts a slab's levels, and makes its energy depend on its thickness. So its figures are unreliable, and none is given as a value."], "on_the_method": {"known_error": "None applies, since it gives no value."}}, "run_times": {"this_property": ["The learned potential PET-OMat, first guess at the structure, which DFT may not use (18 atoms): 11 s on 4 vCPUs (AMD EPYC).", "The learned potential PET-OMat, screening and relaxations of candidate slabs, 5 runs (at most 128 atoms): from 46 s (1 face) to 5.0 min (14 faces) on 16 vCPUs, summing to 11 min.", "r²SCAN+rVV10 relaxation in a fixed cell, 8 runs (cell with vacuum): from 46 s (36 atoms, 8 k-points, 7 steps) to 4.0 min (108 atoms, 2 k-points, 7 steps) on 16 vCPUs, summing to 16 min.", "r²SCAN+rVV10 single point, 17 runs: from 16 s (36 atoms, 8 k-points, cell with vacuum) to 6.3 min (36 atoms, 84 k-points, cell with vacuum) on 16 vCPUs, summing to 22 min.", "r²SCAN+rVV10 single point, 5 runs: from 21 s (18 atoms, 28 k-points) to 44 s (18 atoms, 48 k-points) on 4 vCPUs (Intel Xeon), summing to 2.8 min.", "r²SCAN+rVV10 single point with band energies, 4 runs (cell with vacuum): from 2.1 min (54 atoms, 21 k-points, bands at 21 k-points) to 20 min (162 atoms, 4 k-points, bands at 9 k-points) on 16 vCPUs, summing to 29 min.", "r²SCAN+rVV10 single point with band energies, 2 runs (18 atoms, 20 k-points, bands at 1 k-point): 23 s each on 4 vCPUs (Intel Xeon).", "HSE06 single point with band energies (18 atoms, 20 k-points, bands at 2 k-points): 43 s on 16 vCPUs (AMD EPYC).", "HSE06 single point, 4 runs (cell with vacuum): from 1.9 min (36 atoms, 3 k-points) to 2.2 min (54 atoms, 2 k-points) on 16 vCPUs, summing to 8.3 min.", "Together these used 23 vCPU-hours.", "These runs were for 6 cuts of its faces together."]}}